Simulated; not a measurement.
{"formula": "KNpH2Cl8", "space_group": "P-1", "property": "band gap", "method": {"name": "HSE06, without phonons or spin–orbit coupling", "program": "dft", "known_error": "We have no test on such magnets, and in our tests on four magnetic dioxides of actinides HSE06 missed the measured gap by 0.3 eV on average."}, "notes": ["Whether the gap is direct is judged in the zone of the magnetic cell, which is twice as large as the crystal's primitive cell and folds its bands.", "Spin–orbit coupling, which is left out, splits a partly filled f shell, and may change this gap markedly.", "The remaining notes are on the crystal's structure and ground state.", "A partly filled 5f shell has several states in r²SCAN, and a calculation can end in one that is up to 0.1 eV per atom above the lowest, with another gap and another ranking of the magnetic orders.", "The ground state's moments on neptunium are the spins alone, without the orbital moments that spin–orbit coupling brings. The real moments on neptunium, and their order, may be quite different, or they may vanish.", "r²SCAN puts the filled 5f levels of neptunium too high and the empty ones too low, so the real gap may be much wider than r²SCAN's, as it was by 1.5 to 2 eV in our tests of three dioxides.", "r²SCAN+rVV10 can choose the wrong magnetic order, or give one to a crystal that really has none."], "caution": "The crystal's structure or ground state is in some doubt; see the notes after the results.", "structure": {"cell": {"a": 6.54, "b": 6.663, "c": 7.191, "alpha": 78.58, "beta": 89.44, "gamma": 85.68}, "sites": [["K", "1a", 0, 0, 0], ["Np", "1g", 0, 0.5, 0.5], ["H", "2i", 0.3688, 0.1798, 0.289], ["Cl", "2i", 0.2186, 0.1593, 0.5843], ["Cl", "2i", 0.2863, 0.6611, 0.3051], ["Cl", "2i", 0.1286, 0.6086, 0.7878], ["Cl", "2i", 0.4083, 0.1937, 0.11]], "relaxed_in": "r²SCAN+rVV10", "starting_structure": "a calculated one from the Alexandria database"}, "values": {"band_gap_eV": 2.62, "gap_type": "indirect", "least_direct_gap_eV": 2.71, "band_gap_with_spin_orbit_eV": null}, "ground_state": {"method": "r²SCAN+rVV10", "program": "dft", "energy_above_hull_meV_per_atom": 11, "band_gap_eV": 1.11, "band_gap_with_spin_orbit_eV": 0.96, "magnetic_order": "antiferromagnetic"}, "notes_on_the_results": {"notes": ["HSE06 with spin–orbit coupling isn't set up here for magnets. The change that the coupling makes in r²SCAN+rVV10 would leave a gap of 2.48 eV, but what it does to this partly filled shell there needn't hold in HSE06.", "The remaining notes are on the crystal's structure and ground state.", "The crystal's relaxation moved far from the starting structure."]}, "run_times": {"this_property": ["HSE06 single point with band energies, 2 runs (24 atoms, 12 k-points, bands at 8 k-points, spin-polarised): 11 to 13 min each on 32 vCPUs (Intel Xeon).", "PBEsol+U single point, 2 runs (24 atoms, 4 k-points, spin-polarised): 19 s to 2.2 min each on 4 vCPUs (Intel Xeon).", "PBEsol+U search for the lowest filling of the orbitals (24 atoms, 4 k-points, spin-polarised, light settings): 3.0 min on 4 vCPUs (Intel Xeon).", "Together these used 13 vCPU-hours."]}}